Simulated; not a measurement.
{"formula": "Ba2MgAgZn2", "space_group": "Ibam", "property": "orbital make-up of the electronic states", "method": {"name": "r²SCAN, with Löwdin's projections of the states", "program": "our DFT code", "known_error": "In our tests on 61 crystals, our DFT code and VASP agreed within 0.05 eV on a centre and 1 point on a share nine times in ten, but another choice of orbitals often changes a share by 10 to 60% of itself, and typically moves a centre by 0.1 eV, or by 0.3 for an early metal's d and 0.7 for a metal's p."}, "notes": ["Our DFT code projects the states on free atoms' orbitals, made orthogonal by Löwdin's method, and our own script averages over energy, so counts and shares are approximate.", "A shell's centre is the mean energy of the middle 80% of its filled states, over all its element's atoms, and its marks are the means around their 10% and 90% points. Its count includes its share of the bonds, so a formally empty shell has one too.", "In our tests against measurement (in arXiv:1505.05245 and arXiv:2007.11150), r²SCAN put the d states of Zn and Cd 1.6 to 3.2 eV too high.", "Energies are from the Fermi level, and states are counted down to −12 eV, or −17 for Ba 5p and Zn 3d. A shell may have gaps between its marks, so its centre is a mean and needn't be a level. Weight in a distant band can pull a mark far out, and the centre too.", "Densities of states are of both spins, and are converged to about 5%, except beside narrow peaks and in dips. Those at the Fermi level are averaged over about 0.1 eV, so beside a steep edge they take in its tail.", "The empty d shell of Ba is projected on for the shares, and not for the counts.", "The d shell of Ba is wide enough to take in part of the neighbours' states, so its weight at the Fermi level can be too high.", "These states are calculated without spin–orbit coupling, which would split Ba 5p."], "caution": "Some of these results are doubtful; see the notes after them.", "values": {"filled_shells": {"Ba 5p": {"electrons_per_atom": 6.0, "centre_eV": -14.26, "lower_mark_eV": -14.4, "upper_mark_eV": -14.1}, "Ag 4d": {"electrons_per_atom": 9.9, "centre_eV": -4.94, "lower_mark_eV": -5.6, "upper_mark_eV": -4.3}, "Zn 3d": {"electrons_per_atom": 10.0, "centre_eV": -7.27, "lower_mark_eV": -7.3, "upper_mark_eV": -7.2}}, "states_at_the_fermi_level_per_eV_per_atom": 0.71, "mean_states_per_eV_per_atom_in_ranges_from_the_fermi_level": {"−1.5 to 0 eV": 0.51, "−0.3 to 0 eV": 0.71, "0 to 0.3 eV": 0.68, "0 to 1.5 eV": 0.74}, "shares_at_the_fermi_level_percent": {"Ba 5d": 59, "Ag 4d": 1, "the rest": 40}, "states_at_the_fermi_level_per_eV_per_atom_of_its_element": {"Ba 5d": 1.25, "Ag 4d": 0.039, "Zn 3d": 0.005}}, "structure": {"cell": {"a": 6.652, "b": 15.175, "c": 7.13}, "sites": [["Ba", "8j", 0.2353, 0.3363, 0], ["Mg", "4a", 0, 0, 0.25], ["Ag", "4b", 0.5, 0, 0.25], ["Zn", "8j", 0.2489, 0.5872, 0]], "relaxed_in": "r²SCAN", "starting_structure": "a calculated one from the Alexandria database"}, "ground_state": {"method": "r²SCAN", "program": "our DFT code", "energy_above_hull_meV_per_atom": 68, "magnetic_order": "ferromagnetic", "kind_of_order_is_decided_in_this_method": false}, "notes_on_the_results": {"notes": ["Within 1.5 eV of the Fermi level the density of states, per eV and atom and averaged over about 0.1 eV, is highest (0.89) at +0.50 eV. Within 1.5 eV of the Fermi level it is lowest (0.32) at the lower end of that range.", "The rest of the states lies in shells that aren't named, such as most elements' outer s, or in no orbital, as between the atoms. At the Fermi level it is so large that the named shells are a poor description. Most metals' empty p shells aren't projected on, so their neighbours' counts and shares take in part of that weight.", "The remaining notes are on the crystal's structure and ground state.", "The magnetic order is undecided, since a rougher run with opposed spins, which are slight within the atomic spheres, ended near or below parallel spins and wasn't followed up. DFT often gives a metal weak moments that the real one lacks, so this one's may not be real."]}, "run_times": {"this_property": ["Our DFT code, r²SCAN single point with density of states, 4 runs (12 atoms, 11×11×11 k-mesh for the density of states, spin-polarised): from 3.4 min (6×6×6 k-mesh) to 6.0 min (9×9×9 k-mesh) on 16 vCPUs (Intel Xeon), summing to 18 min.", "Of these, the runs added for the analysis of the shells (methods run: r²SCAN) used 2.5 vCPU-hours.", "Of these, the runs added for the analysis of the Fermi level (methods run: r²SCAN) used 2.3 vCPU-hours.", "A calculation may also rest on runs that weren't added for it."]}}